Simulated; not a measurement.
{"formula": "Y2Ga3Al", "space_group": "Fmmm", "property": "Bader charges", "method": {"name": "r²SCAN, with Bader's analysis of the density", "program": "our DFT code", "known_error": "In our tests on over 100 crystals, our DFT code's and VASP's mean charges of an element differed by 0.01 e in the median, and by about 0.3 e at most, in perchlorates, where our DFT code's match a calculation with all the electrons."}, "notes": ["A Bader charge is not an oxidation state: in a salt it's usually smaller, and in an alloy it also counts how the atoms share the space.", "Our own script averages the atoms' charges, and gives any maximum of the density on a bond between two like atoms of a non-metal or metalloid to those atoms.", "Electrons between the atoms, as in an electride, count as an atom's unless the density has a maximum there."], "structure": {"cell": {"a": 8.273, "b": 8.417, "c": 14.577}, "sites": [["Y", "8f", 0.25, 0.25, 0.25], ["Y", "8g", 0.247, 0, 0], ["Ga", "8i", 0, 0, 0.1663], ["Ga", "16m", 0, 0.2502, 0.417], ["Al", "8i", 0, 0, 0.3336]], "relaxed_in": "r²SCAN", "starting_structure": "a calculated one from the Alexandria database"}, "values": {"mean_charges_e": {"Y": 1.63, "Ga": -1.35, "Al": 0.78}, "mean_basin_volumes_Å3": {"Y": 17.1, "Ga": 25.9, "Al": 14.9}}, "ground_state": {"method": "r²SCAN", "program": "our DFT code", "energy_above_hull_meV_per_atom": 14, "magnetic_order": "none"}, "run_times": {"this_property": ["Our DFT code, r²SCAN single point with Bader charges (12 atoms, 360 k-points): 13 s on 16 vCPUs (AMD EPYC)."]}}